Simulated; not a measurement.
{"formula": "SrPd3In2", "space_group": "P6/mmm", "property": "Bader charges", "method": {"name": "r²SCAN, with Bader's analysis of the density", "program": "our DFT code", "known_error": "In our tests on over 100 crystals, our DFT code's and VASP's mean charges of an element differed by 0.01 e in the median, and by about 0.3 e at most, in perchlorates, where our DFT code's match a calculation with all the electrons."}, "notes": ["A Bader charge is not an oxidation state: in a salt it's usually smaller, and in an alloy it also counts how the atoms share the space.", "Our own script averages the atoms' charges, and gives any maximum of the density on a bond between two like atoms of a non-metal or metalloid to those atoms.", "Electrons between the atoms, as in an electride, count as an atom's unless the density has a maximum there."], "caution": "The crystal's structure or ground state is in some doubt; see the notes after the results.", "structure": {"cell": {"a": 5.865, "c": 4.257}, "sites": [["Sr", "1a", 0, 0, 0], ["Pd", "3g", 0.5, 0, 0.5], ["In", "2c", "1/3", "2/3", 0]], "relaxed_in": "r²SCAN", "starting_structure": "a calculated one from the Open Quantum Materials Database"}, "values": {"mean_charges_e": {"Sr": 1.41, "Pd": -0.68, "In": 0.31}, "mean_basin_volumes_Å3": {"Sr": 20.0, "Pd": 22.7, "In": 19.4}}, "ground_state": {"method": "r²SCAN", "program": "our DFT code", "energy_above_hull_meV_per_atom": 20, "magnetic_order": "none"}, "notes_on_the_results": {"notes": ["The remaining notes are on the crystal's structure and ground state.", "The crystal lies 20 meV per atom above another structure of this formula, one from our own calculations in space group P6mm."]}, "run_times": {"this_property": ["Our DFT code, r²SCAN single point with Bader charges (6 atoms, 972 k-points): 18 s on 4 vCPUs (AMD EPYC)."]}}